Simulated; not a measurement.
{"formula": "SiC", "crystal": "3C-SiC", "space_group": "F-43m", "property": "how much a point defect lowers the lattice thermal conductivity", "of": {"defect": "Fe on C's site", "site": "4c (0.25, 0.25, 0.25)", "charge": 0, "unpaired_electrons": 0, "guest's_distance_from_that_site_in_r²SCAN_Å": 1.16, "masses_amu": {"Fe": 55.8, "C": 12.0}, "1e20_per_cm3_as_percent_of_the_atoms": 0.1}, "series": ["Defects on C's site in 3C-SiC, at a charge of 0, as scatterers of heat", "Fe on C's site in 3C-SiC, at each charge, as a scatterer of heat", "Fe on C's site in different crystals, at a charge of 0, as a scatterer of heat"], "method": {"programs": "VASP 6.6.1 for the forces, phono3py 4.13 for three-phonon scattering and the Boltzmann equation, FourPhonon 1.3 for four-phonon scattering, and our own scripts for the sum over the three lowest branches, isotope scattering (by Tamura's formula), relaxations, force constants and T-matrix", "steps": ["The defect's spin and starting structure were taken from a separate search of ours in VASP, among several structures. By that search's energies in r²SCAN, set against HSE06's band edges, this is its stable charge for Fermi levels from 1.73 to 2.23 eV above the valence-band top, in a gap of 2.23 eV.", "It was relaxed in r²SCAN in supercells of 64 and 216 sites, and from r²SCAN's structure in HSE06 and in PBEsol in 64, each at that method's own lattice constants. Since one k-point can distort a defect in the small supercell, r²SCAN relaxed it there with 4 symmetric ones, and the force that one alone then leaves was taken out of the other two methods' relaxations. Its distances and stretching constants are given for the large supercell in r²SCAN, and for the small one in the other two.", "In each of those, force constants were calculated for the guest and its first neighbours, and for any far-moved or spin-bearing atoms and their neighbours, by moves of ±0.02 Å, with symmetry used for equivalent atoms. In r²SCAN's small supercell that was done for the nearest 20 atoms, out to about the second neighbours, and every method takes the outer ones' part from there. HSE06 and PBEsol take the change from the small supercell to the large one from r²SCAN. Further out, to about 8 Å, the change in the force constants comes from the defect's strain and the pure crystal's third-order constants.", "Each phonon's rate of scattering is the T-matrix's, which holds to all orders for one defect in an endless crystal (after Mingo and others, 2010). It's averaged over the defect's orientations, multiplied by the concentration, and added to the phonon's other rates. A rate that is given for a frequency is a weighted mean over the phonons within about 12% of it, each scaled to it as the fourth power (or within about 20% and as the square, for the pure crystal's). So near a sharp resonance it can be far from the rate at that very frequency. Mass and bonds interfere, so their separate parts don't add up to the whole. A resonance here is a frequency at which one scattering channel's phase shift rises through an odd multiple of π/2, where that channel scatters as strongly as it can. It may be sharp or very broad, and is counted only if the shift goes on by at least 0.1π before it falls back. The shifts are found with the crystal's spectrum smoothed over about 0.2% of its highest frequency, so a resonance that needs a sharper feature of that spectrum, such as a flat band's edge, isn't counted. In 200 tests on coarser grids of frequencies and wavevectors, 96% gave the same result within 3%. In the others the lowest resonance moved by up to 60%, or was found on only one grid.", "The pure crystal was relaxed in each method, at 0 K and with no thermal expansion. HSE06's was relaxed in r²SCAN with the hybrid's change in the forces and stress added, as found in a supercell of 64 atoms.", "Its harmonic force constants come from moving each atom by ±0.02 Å, in r²SCAN in a supercell of 216 atoms. HSE06's and PBEsol's are those, plus the method's own difference from r²SCAN in 64 atoms. Each supercell has one k-point, away from Γ, and a cutoff of 420 eV. The dipoles' long-range part has VASP's Born charges in PBEsol, and the electronic permittivity in r²SCAN from our DFT code. It's multiplied by 1.02 in HSE06 and 0.92 in PBEsol, as fitted to their distant force constants.", "Its third- and fourth-order constants were fitted to the forces in small, randomly shaken supercells, in r²SCAN and in PBEsol. HSE06 has no fit of its own. It takes r²SCAN's, with the third order multiplied by 1.02, the ratio of the two methods' cubic forces in one shaken supercell.", "The conductivity is the lattice's alone, with three-phonon, four-phonon and natural isotope scattering, and is a mean over directions unless one is named. Relaxation times were summed over a mesh of 29,791 wavevectors, except in the three lowest branches, which our own script summed over 6,000 distinct ones that crowd towards Γ. There the three- and four-phonon rates are interpolated, with the three-phonon ones near Γ calculated on meshes two and four times as fine. For longer waves than were calculated, both are taken to fall as the square of the frequency. What the full solution of the Boltzmann equation adds to the relaxation times' result was taken from a mesh of 9,261 wavevectors, and the tunnelling between branches was added."], "known_error": "This method missed our pass mark against measurements at 300 K. For 11 impurities that give few free carriers, r²SCAN's added thermal resistivity is typically off by a factor of 1.6, either way, where the mark was 1.5. The worst three are off by 2.5 to 3, and the conductivity itself typically by 22%. Of 21 pairs of their samples that differ clearly, 15 are in the right order. A twelfth impurity gave no result. The change in the force constants is cut off beyond the nearest atoms, in every method alike. Against r²SCAN's own forces for a frozen sound wave, on ten dopants, that put the bonds' part of the scattering off by about 10% in the middle of the acoustic band, and by a typical factor of 1.5 (2.7 at worst) at the lowest frequencies tested, either way. Against published calculations of 12 defects, r²SCAN's added resistivity is within 40% for nine. For three shallow dopants it's about two to four times smaller than theirs, which we haven't explained."}, "results": {"r²SCAN": {"mean_conductivity_at_300_K_W_per_m_K": {"pure": 477, "1e17 per cm³": 474, "1e18 per cm³": 454, "1e19 per cm³": 346, "1e20 per cm³": 159, "1e21 per cm³": 48.5}, "defects_per_cm3_that_lower_it_by": {"a tenth": 2.3e+18, "half": 3.6e+19}, "with_1e20_defects_per_cm3": {"fall_at_300_K_percent": 67, "added_thermal_resistivity_at_300_K_m_K_per_kW": 4.2, "conductivity_at_300_K_with_part_of_the_scattering_W_per_m_K": {"the change of mass alone": 251, "the change of the bonds alone": 194}, "other_conductivities_W_per_m_K": {"at 200 K": {"pure": 921, "with_defects": 215}, "at 400 K": {"pure": 317, "with_defects": 130}, "at 600 K": {"pure": 190, "with_defects": 97.3}, "with boundaries that limit free paths to 20 nm, at 300 K": {"pure": 37.9, "with_defects": 26.5}, "with boundaries that limit free paths to 100 nm, at 300 K": {"pure": 115, "with_defects": 51.7}, "with boundaries that limit free paths to 1000 nm, at 300 K": {"pure": 282, "with_defects": 79.5}}, "below_which_half_of_the_heat_is_carried_by_relaxation_times_at_300_K": {"frequency_THz": {"pure": 5.7}, "free_path_nm": {"pure": 470}}, "mean_scattering_rates_of_phonons_at_300_K_per_ns": {"2 THz": {"by_the_defects": 0.92, "by_their_mass_alone": 0.18, "by_their_bonds_alone": 0.54, "in_the_pure_crystal": 1.9}, "3 THz": {"by_the_defects": 17, "by_their_mass_alone": 1.1, "by_their_bonds_alone": 4.3, "in_the_pure_crystal": 9.2}, "4 THz": {"by_the_defects": 190, "by_their_mass_alone": 4.6, "by_their_bonds_alone": 40, "in_the_pure_crystal": 8.1}, "6 THz": {"by_the_defects": 180, "by_their_mass_alone": 60, "by_their_bonds_alone": 67, "in_the_pure_crystal": 25}, "8 THz": {"by_the_defects": 160, "by_their_mass_alone": 120, "by_their_bonds_alone": 130, "in_the_pure_crystal": 28}, "12 THz": {"by_the_defects": 150, "by_their_mass_alone": 46, "by_their_bonds_alone": 130, "in_the_pure_crystal": 100}}}, "lowest_resonance": {"frequency_THz": 3.7}, "the_guest's_neighbours": [{"to": "3 Si", "distance_Å": 2.06, "stretching_constant_eV_per_Å2": 15.0}, {"to": "3 C", "distance_Å": 2.23, "stretching_constant_eV_per_Å2": 3.1}, {"to": "1 Si", "distance_Å": 2.82, "stretching_constant_eV_per_Å2": -3.7}], "C's_neighbours_in_the_pure_crystal": [{"to": "4 Si", "distance_Å": 1.89, "stretching_constant_eV_per_Å2": 10.0}], "principal_stiffnesses_against_moving_that_atom_alone_eV_per_Å2": {"Fe": [13.1, 28.0, 28.0], "C in the pure crystal": [25.4, 25.4, 25.4]}}, "HSE06": {"mean_conductivity_at_300_K_W_per_m_K": {"pure": 517, "1e17 per cm³": 514, "1e18 per cm³": 489, "1e19 per cm³": 367, "1e20 per cm³": 165, "1e21 per cm³": 50.7}, "defects_per_cm3_that_lower_it_by": {"a tenth": 2.1e+18, "half": 3.3e+19}, "with_1e20_defects_per_cm3": {"fall_at_300_K_percent": 68, "added_thermal_resistivity_at_300_K_m_K_per_kW": 4.1, "conductivity_at_300_K_with_part_of_the_scattering_W_per_m_K": {"the change of mass alone": 265, "the change of the bonds alone": 202}, "other_conductivities_W_per_m_K": {"at 200 K": {"pure": 986, "with_defects": 223}, "at 400 K": {"pure": 344, "with_defects": 135}, "at 600 K": {"pure": 207, "with_defects": 102}, "with boundaries that limit free paths to 20 nm, at 300 K": {"pure": 39.1, "with_defects": 27.3}, "with boundaries that limit free paths to 100 nm, at 300 K": {"pure": 121, "with_defects": 53.7}, "with boundaries that limit free paths to 1000 nm, at 300 K": {"pure": 305, "with_defects": 82.7}}, "below_which_half_of_the_heat_is_carried_by_relaxation_times_at_300_K": {"frequency_THz": {"pure": 5.8}, "free_path_nm": {"pure": 510}}, "mean_scattering_rates_of_phonons_at_300_K_per_ns": {"2 THz": {"by_the_defects": 0.85, "by_their_mass_alone": 0.18, "by_their_bonds_alone": 0.5, "in_the_pure_crystal": 1.9}, "3 THz": {"by_the_defects": 13, "by_their_mass_alone": 1.1, "by_their_bonds_alone": 3.9, "in_the_pure_crystal": 8.5}, "4 THz": {"by_the_defects": 230, "by_their_mass_alone": 4.6, "by_their_bonds_alone": 33, "in_the_pure_crystal": 7.4}, "6 THz": {"by_the_defects": 180, "by_their_mass_alone": 60, "by_their_bonds_alone": 78, "in_the_pure_crystal": 22}, "8 THz": {"by_the_defects": 160, "by_their_mass_alone": 120, "by_their_bonds_alone": 130, "in_the_pure_crystal": 28}, "12 THz": {"by_the_defects": 140, "by_their_mass_alone": 45, "by_their_bonds_alone": 130, "in_the_pure_crystal": 91}}}, "lowest_resonance": {"frequency_THz": 3.8}, "the_guest's_neighbours": [{"to": "3 Si", "distance_Å": 2.05, "stretching_constant_eV_per_Å2": 15.2}, {"to": "3 C"}, {"to": "1 Si", "distance_Å": 2.84, "stretching_constant_eV_per_Å2": -4.0}], "C's_neighbours_in_the_pure_crystal": [{"to": "4 Si", "distance_Å": 1.88, "stretching_constant_eV_per_Å2": 10.5}], "principal_stiffnesses_against_moving_that_atom_alone_eV_per_Å2": {"Fe": [13.6, 28.4, 28.4], "C in the pure crystal": [26.1, 26.1, 26.1]}}, "PBEsol": {"mean_conductivity_at_300_K_W_per_m_K": {"pure": 463, "1e17 per cm³": 460, "1e18 per cm³": 443, "1e19 per cm³": 341, "1e20 per cm³": 134, "1e21 per cm³": 33.3}, "defects_per_cm3_that_lower_it_by": {"a tenth": 2.7e+18, "half": 3.3e+19}, "with_1e20_defects_per_cm3": {"fall_at_300_K_percent": 71, "added_thermal_resistivity_at_300_K_m_K_per_kW": 5.3, "conductivity_at_300_K_with_part_of_the_scattering_W_per_m_K": {"the change of mass alone": 240, "the change of the bonds alone": 160}, "other_conductivities_W_per_m_K": {"at 200 K": {"pure": 892, "with_defects": 166}, "at 400 K": {"pure": 306, "with_defects": 115}, "at 600 K": {"pure": 182, "with_defects": 89.5}, "with boundaries that limit free paths to 20 nm, at 300 K": {"pure": 37.5, "with_defects": 26.4}, "with boundaries that limit free paths to 100 nm, at 300 K": {"pure": 113, "with_defects": 52.4}, "with boundaries that limit free paths to 1000 nm, at 300 K": {"pure": 279, "with_defects": 82.6}}, "below_which_half_of_the_heat_is_carried_by_relaxation_times_at_300_K": {"frequency_THz": {"pure": 5.5}, "free_path_nm": {"pure": 510}}, "mean_scattering_rates_of_phonons_at_300_K_per_ns": {"2 THz": {"by_the_defects": 9.2, "by_their_mass_alone": 0.21, "by_their_bonds_alone": 2.5, "in_the_pure_crystal": 2.6}, "3 THz": {"by_the_defects": 40, "by_their_mass_alone": 1.3, "by_their_bonds_alone": 96, "in_the_pure_crystal": 8.7}, "4 THz": {"by_the_defects": 17, "by_their_mass_alone": 5.8, "by_their_bonds_alone": 99, "in_the_pure_crystal": 7.2}, "6 THz": {"by_the_defects": 170, "by_their_mass_alone": 82, "by_their_bonds_alone": 44, "in_the_pure_crystal": 25}, "8 THz": {"by_the_defects": 160, "by_their_mass_alone": 94, "by_their_bonds_alone": 130, "in_the_pure_crystal": 32}, "12 THz": {"by_the_defects": 150, "by_their_mass_alone": 48, "by_their_bonds_alone": 150, "in_the_pure_crystal": 100}}}, "lowest_resonance": {"frequency_THz": 2.5}, "the_guest's_neighbours": [{"to": "3 Si", "distance_Å": 2.1, "stretching_constant_eV_per_Å2": 12.4}, {"to": "3 C", "distance_Å": 2.16, "stretching_constant_eV_per_Å2": 4.7}, {"to": "1 Si", "distance_Å": 3.1, "stretching_constant_eV_per_Å2": -4.2}], "C's_neighbours_in_the_pure_crystal": [{"to": "4 Si", "distance_Å": 1.89, "stretching_constant_eV_per_Å2": 10.1}], "principal_stiffnesses_against_moving_that_atom_alone_eV_per_Å2": {"Fe": [9.7, 25.9, 25.9], "C in the pure crystal": [24.3, 24.3, 24.3]}}}, "structure": {"host": {"cell_in_Å": {"r²SCAN": {"a": 4.354}, "HSE06": {"a": 4.344}, "PBEsol": {"a": 4.358}}, "sites_in_r²SCAN": [["Si", "4a", 0.0, 0.0, 0.0], ["C", "4c", 0.25, 0.25, 0.25]], "starting_structure": "a measured one from the Crystallography Open Database"}, "the_guest's_place_in_r²SCAN_as_fractions_of_the_cell": [0.404, 0.096, 0.096], "nearby_atoms_in_r²SCAN_in_Å_from_the_guest_with_x_along_a_and_y_in_the_plane_of_a_and_b": [["Fe", 0.0, 0.0, 0.0], ["Si", -1.95, -0.47, -0.47], ["Si", 0.47, 1.95, -0.47], ["Si", 0.47, -0.47, 1.95], ["C", 1.51, 0.67, -1.51], ["C", 1.51, -1.51, 0.67], ["C", -0.67, -1.51, -1.51], ["Si", 2.61, -0.4, -0.4], ["Si", 0.4, -0.4, -2.61], ["Si", 0.4, -2.61, -0.4], ["Si", -1.63, 1.63, 1.63]]}, "notes": {"on all the methods": ["These values are for this defect alone, spread at random, with no clusters or precipitates. The higher concentrations may be far more than the crystal can dissolve.", "In r²SCAN the guest has moved 1.2 Å off the site of the C that it replaces, so it isn't a plain substitution, and is more like an interstitial beside a vacancy.", "Spin–orbit coupling is left out.", "In r²SCAN, the added resistivity at 1e20 per cm³ changes by 7% without the finest mesh of wavevectors, by relaxation times, and by 2.1% if the second neighbours' own force constants come from the strain alone.", "In the small supercell, one k-point leaves a force of up to 0.14 eV/Å in r²SCAN on the structure that was relaxed with several. So the defect feels its periodic images strongly there, and the other methods' differences from r²SCAN are less sure.", "The pure crystal's own force constants and scattering rates were calculated once beforehand, in 93 core-hours, which the runs below leave out."], "on PBEsol": ["One distortion of the atoms around the defect is nearly unstable, with 4.1% of its stiffness in the pure crystal. Small errors in the force constants then matter much, so these values are rough."]}, "run_times": ["r²SCAN relaxation in VASP, 2 runs (64 to 216 atoms): 281 to 809 s each on 32 vCPUs (AMD EPYC).", "r²SCAN relaxation in VASP (64 atoms): 76 s on 16 vCPUs (AMD EPYC).", "r²SCAN force constants in VASP (64 atoms): 1,102 s on 16 vCPUs (Intel Xeon).", "the change in the force constants, and the supercell's stability, 4 runs: 1 to 3 s each on 4 vCPUs (AMD EPYC, Intel Xeon).", "r²SCAN force constants in VASP, 4 runs (216 atoms): 1,151 to 1,968 s each on 32 vCPUs (Intel Xeon).", "the T-matrix, and the Boltzmann equation in phono3py, 3 runs: 299 to 422 s each on 16 vCPUs (AMD EPYC, Intel Xeon).", "the scattering's phase shifts, for any resonances, 3 runs: 97 to 119 s each on 16 vCPUs (AMD EPYC).", "HSE06 relaxation in VASP (64 atoms): 732 s on 16 vCPUs (AMD EPYC).", "HSE06 force constants in VASP (64 atoms): 2,621 s on 16 vCPUs (Intel Xeon).", "PBEsol relaxation in VASP (64 atoms): 99 s on 16 vCPUs (AMD EPYC).", "PBEsol force constants in VASP (64 atoms): 223 s on 16 vCPUs (AMD EPYC)."]}